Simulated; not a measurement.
{"formula": "Ga7S10", "space_group": "R32", "property": "relaxed structure and formation energy", "method": {"name": "r²SCAN", "program": "dft", "known_error": "On compounds other than oxides and halides in our tests, it missed measured formation enthalpies by 0.06 eV per atom and volumes by 1.6% on average. Its competing phases and elements may have used any of our builds. Put on one zero, their energies agreed within 0.13 meV per atom in nine of ten, but about one magnetic run in fifty ended in another state."}, "notes": ["A learned potential took the relaxation's first steps, and DFT finished it. No distortion of lower symmetry was looked for, except any that an order of spins or orbitals brings, so the crystal may be unstable against one.", "The hull is built from a list of measured and predicted phases of these elements, in the same method. Most of those were relaxed by a learned potential and then loosely by DFT, which in a few left the potential's cell as it was.", "A label such as Ga1 counts that element's sites, in the structure's order.", "The formation energy is relative to α-Ga and orthorhombic S₈.", "Our list of phases has no other structure of this formula, so none was compared.", "The gap in r²SCAN is typically 20 to 30% too narrow, by our tests."], "values": {"formation_energy_eV_per_atom": -0.804, "energy_above_hull_meV_per_atom": 5, "cohesive_energy_eV_per_atom": 3.71, "band_gap_eV": 2.69, "gap_is_direct": false, "least_direct_gap_eV": 2.7, "density_g_per_cm3": 3.49, "volume_Å3_per_atom": 22.65, "magnetic_order": "none", "dimensions_of_bonding": 3, "is_polar": false, "nearest_neighbours_Å": {"Ga–S": 2.21}, "neighbours": {"Ga1": "3 S at 2.33 Å and 1 Ga at 2.45 Å [GaS₃, with angles of 105°]", "Ga2 and Ga3": "4 S at 2.21 to 2.35 Å [GaS₄ tetrahedron, angles 93 to 121°]", "S1, S4 and S5": "3 Ga at 2.29 to 2.35 Å", "S2 and S3": "2 Ga at 2.21 to 2.23 Å (96 to 111° apart)"}, "lowest_mixture_of_other_formulas": [{"formula": "Ga2S3", "space_group": "Cc", "share_of_atoms": 0.882, "formation_energy_eV_per_atom": -0.813, "structure_is_from": "the Materials Project"}, {"formula": "GaS", "space_group": "P6_3/mmc", "share_of_atoms": 0.118, "formation_energy_eV_per_atom": -0.777, "structure_is_from": "the Materials Project"}], "energy_above_that_mixture_meV_per_atom": 5}, "structure": {"cell": {"a": 12.852, "c": 16.15}, "sites": [["Ga", "6c", 0, 0, 0.0759], ["Ga", "18f", 0.0073, 0.4177, 0.7498], ["Ga", "18f", 0.0781, 0.1937, 0.2732], ["S", "6c", 0, 0, 0.3257], ["S", "9d", 0.5796, 0, 0], ["S", "9e", 0.1835, 0, 0.5], ["S", "18f", 0.0322, 0.4632, 0.3889], ["S", "18f", 0.0638, 0.8754, 0.1338]], "relaxed_in": "r²SCAN", "before_relaxation": {"source": "a guess, made by putting other elements into another crystal's structure, and relaxing or resizing it with learned potentials", "space_group": "R32", "cell": {"a": 12.878, "c": 16.093}, "sites": [["Ga", "6c", 0, 0, 0.0758], ["Ga", "18f", 0.0098, 0.4192, 0.7501], ["Ga", "18f", 0.0774, 0.1935, 0.2747], ["S", "6c", 0, 0, 0.3274], ["S", "9d", 0.5797, 0, 0], ["S", "9e", 0.1857, 0, 0.5], ["S", "18f", 0.032, 0.4636, 0.3888], ["S", "18f", 0.0633, 0.8756, 0.1352]]}}, "notes_on_the_results": {"notes": ["Through its 3 S, Ga1 shares corners with 6 Ga (Ga–S–Ga 110 to 111°). Through its 4 S, Ga2 shares an edge with 1 Ga, and corners with 5 Ga (Ga–S–Ga 96 to 110°). Through its 4 S, Ga3 shares corners with 7 Ga (Ga–S–Ga 96 to 111°).", "The relaxed crystal is itself among the listed phases, one built by analogy with a form of Ga₇Te₁₀.", "No moments survive from a start with parallel spins.", "The band gap is indirect, from a point near k = (0, 0, 1) to a point near k = (0, 0.03, 0.73). At their nearest, the two edges' k-points lie 0.11 Å⁻¹ apart. The least direct gap lies at a point near k = (0.04, 0, 0.83). Here k is in the reciprocal axes of the conventional cell."]}, "run_times": {"relaxation_and_ground_state": ["The learned potential PET-MAD, first guess at the structure, which DFT may not use (34 atoms): 15 s on 4 vCPUs (AMD EPYC).", "r²SCAN single point, 2 runs (34 atoms): 21 s (54 k-points) and 22 s (3×3×3 k-mesh, spin-polarised) on 16 vCPUs (AMD EPYC).", "r²SCAN relaxation (34 atoms, 3×3×3 k-mesh, 5 steps): 23 s on 16 vCPUs (AMD EPYC).", "r²SCAN single point with band energies, 3 runs (34 atoms, 3×3×3 k-mesh): from 29 s (bands at 25 k-points) to 55 s (bands at 52 k-points) on 16 vCPUs (AMD EPYC), summing to 2.1 min.", "Together these used 52 vCPU-minutes."]}}